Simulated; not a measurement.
{"formula": "V2AlC", "space_group": "P6_3/mmc", "property": "dilute substitutional solute", "of": {"solute": "Ir"}, "method": {"name": "r²SCAN supercell, relaxed in a fixed cell and corrected for its strain", "program": "dft", "known_error": "In pure non-magnetic metals, plain r²SCAN missed 22 measured heats of solution by 0.13 eV on average and up to 0.5, 32 changes of volume by 0.6 Å³ and up to 3.8, with transition metals' the worst, and 18 bindings with a vacancy by 0.07 eV and up to 0.2, and all three heats at saturation were 0.3 to 0.7 eV too high; no compound was checked."}, "notes": ["One atom of Ir took the place of one of Al or V or C in a supercell of 96 atoms that repeats every 10.0 Å, and the atoms were relaxed in the fixed cell. Each of three unlike sites was calculated.", "No site between the atoms was calculated. Each relaxation kept its starting symmetry, so a lower form with less would have been missed. Zero-point motion and the entropy of vibrations are left out."], "values": {"replaces": "Al", "heat_of_solution_from_its_element_eV": -0.65, "chemical_potential_of_the_replaced_atom_for_that_heat_from_its_element_eV": -0.67, "heat_of_solution_at_saturation_eV": 0.86, "change_of_volume_Å3_per_solute_atom": 0.0}, "structure": {"cell": {"a": 2.885, "c": 13.116}, "sites": [["V", "4f", "1/3", "2/3", 0.5856], ["Al", "2c", "1/3", "2/3", 0.25], ["C", "2a", 0, 0, 0]], "relaxed_in": "r²SCAN", "starting_structure": "a calculated one from the Materials Project"}, "ground_state": {"method": "r²SCAN", "program": "dft", "energy_above_hull_meV_per_atom": 0, "magnetic_order": "none"}, "notes_on_the_results": {"notes": ["Its heat of solution on Al is −0.65 eV, counted from fcc Ir (space group Fm-3m), so dissolving it gives off heat. That is for the growth of the host that favours the solute most, with a chemical potential, counted from the element at 0 K, of −0.67 eV for Al, in equilibrium with solid V₂C from the Materials Project. It would be 0.45 eV on V and 6.66 eV on C, in the growth that favours each. So those differences aren't site preferences. In a growth in which the host is poorest in Al, the Ir prefers the site of Al to that of V by 1.82 eV. In a growth in which the host is poorest in V, the Ir prefers the site of Al to that of V by 0.59 eV. In a growth in which the host is poorest in C, the Ir prefers the site of Al to that of V by 1.41 eV. At saturation the heat on Al is 0.86 eV, with chemical potentials, counted from the elements at 0 K, of −1.49 eV for Ir and −0.65 eV for Al, in equilibrium with solid V₁₂Al₃C₈ from the Materials Project, solid V₃Ir₄Al₈ (structure by analogy) and solid V₃Ir from the Materials Project. That heat depends on how stable solid V₃Ir₄Al₈ really is, for which only a predicted structure was used. The higher that is, the less dissolves.", "Relaxing moves the nearest atoms: 6 V by 0.02 Å outwards on average; 6 Al by 0.10 Å inwards on average. By the cell's stress and the host's bulk modulus, each atom of Ir would hardly change the crystal's volume, by 0.0 Å³. The Ir has next to no moment."]}, "run_times": {"this_property": ["Choice of a supercell: 2 s on 16 vCPUs (Intel Xeon).", "r²SCAN single point, 3 runs (8 atoms, 2,160 k-points): 7 to 13 s each on 4 vCPUs, summing to 32 s.", "r²SCAN single point, 6 runs (96 atoms): from 59 s (18 k-points, spin-polarised) to 3.3 min (180 k-points) on 16 vCPUs (AMD EPYC), summing to 13 min.", "r²SCAN relaxation in a fixed cell, 6 runs (96 atoms, 18 k-points): from 43 s (6 steps) to 1.7 min (4 steps) on 16 vCPUs (AMD EPYC), summing to 6.8 min.", "Together these used 5.2 vCPU-hours.", "Its runs, timed or not, include those on the perfect crystal, but not any shared ones behind its elements' energies and its competing phases."]}}